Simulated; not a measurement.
{"step": "SiF2CH3* → SiFCH3* + F*", "face": "tetragonal MoSi₂(112)", "about": "Part of a network of reactions for the thermal atomic layer deposition of MoSi2 on itself. The slab was cut from the crystal at rev-vdW-DF2's lattice (a = 3.215, c = 7.867 Å), and is 8.3 Å thick, with its lowest 57% of atoms held and Si outermost. In rev-vdW-DF2 it had the lowest surface energy of 19 endings of 9 low-index faces that aren't polar, each in its smallest cell, at chemical potentials midway between those of the film's equilibria with its two neighbouring solids. In rev-vdW-DF2's tests of this slab with Cl, CO and an adatom, a finer k-mesh than the energies' moved an energy of adsorption by up to 0.02 eV (1.8%), a wider cell (where the site was the same) by 0.03 eV (2.3%), and more held layers by 0.09 eV (7.4%), where the percentages are of those energies' mean size. Its outer atoms shift off their symmetric places, in patterns that lie within 0.02 eV a cell of one another. The film is taken to be this form of the crystal, though it may grow in another, or be amorphous.", "method": "Plane-wave PAW DFT in our DFT code. rev-vdW-DF2 made the structures and vibrations, from starts that learned potentials proposed, and r²SCAN+rVV10, optB88-vdW and RPBE are single points on those structures. optB88-vdW is close kin to rev-vdW-DF2, so their agreement shows little, and RPBE has no dispersion, so it binds large fragments too weakly. A star marks what is adsorbed. Each fragment is alone in its cell on a clean face, where a film that grows is crowded and rough. Energies are electronic, with no zero-point energy unless they say so. The slab is Mo24Si60, with its lowest 48 atoms held, in a cell of 1.24 nm² by 25 Å, with a dipole correction. Its k-mesh is 2×2 shifted for structures and 3×3 for energies, which are extrapolated from a Gaussian smearing of 0.2 eV. Each energy had a search for lower electronic states. rev-vdW-DF2's also tested for a magnet, and the other methods have spin only where it found one. Wavenumbers are with the slab held still, so by the reduced mass the stretch of a bond to one of its atoms is too low, by up to about half where that atom is much the lighter. Reactants and products are each at their lowest found, and apart, from runs that aren't among those timed here. Atoms count as bonded within 1.22 times the sum of their covalent radii plus 0.1 Å, and hollows of different stacking aren't told apart.", "search": "The learned potential PET-MAD began 18 scans and 40 guesses with the bonds half made, and refined the lowest, which it also tried at 24 other places. Another learned potential climbed from 32 copies of the lowest tops. DFT tried 3 of the lowest paths, and a lower one may exist. Moves between sites and conformers are taken to be faster than the step. One calculator jumped between all these structures, which is the likely cause of any warning on its trajectory's energy.", "known_errors": ["Against 15 barriers of small molecules on Ru, Rh, Ir and NiAl, derived from measurements (three are those of functionals that match molecular beams, one of them RPBE), the mean absolute error was 0.41 eV (46% of the mean size) in rev-vdW-DF2, 0.50 (55%) in r²SCAN+rVV10, 0.35 (39%) in optB88-vdW and 0.16 (18%) in RPBE. On average rev-vdW-DF2 put the 7 from the gas 0.56 eV (77%) too low, the 5 splittings on the surface 0.29 eV (31%) too low and the 3 recombinations 0.28 eV (22%) too high. In rev-vdW-DF2, 29 differences between them of over 0.2 eV (0.87 on average) were 58% off, and 86% had the right sign. So rev-vdW-DF2 missed our pass mark (0.2 eV and 25%, with differences under 50% off and 85% right in sign). RPBE met it. Trends between faces are barely tested. No measured case had a halogen, a precursor or a large ligand, or was on Mo or a silicide.", "A random 162 steps were searched again on PET-MAD alone, about three times as hard and from another seed. In rev-vdW-DF2 its top was over 0.1 eV lower (about 14% of a typical barrier) in 24, and that much higher in 11. Only 10 of the lower ones were converged saddles that lead to the products, and those were at most 0.5 eV lower.", "As a test of the program alone, VASP made r²SCAN+rVV10 single points on the same structures for 1099 steps of smaller fragments without spin. Its barriers differed from our DFT code's by a mean 0.004 eV (0.6% of their mean size), and by at most 0.03."], "outcome": "In DFT a rough band between a minimum of the reactants and one of the products showed no saddle above both, so the top is the highest minimum on it.", "top_above_the_reactants_eV": {"rev-vdW-DF2": 0.33, "r²SCAN+rVV10": 0.33, "optB88-vdW": 0.42, "RPBE": 0.66, "range": "0.33 eV, 76% of their mean size (0.09 eV without RPBE)"}, "reaction_energy_eV": {"rev-vdW-DF2": -0.11, "r²SCAN+rVV10": -0.16, "optB88-vdW": -0.04, "RPBE": 0.1, "range": "0.26 eV, 254% of their mean size (0.12 eV without RPBE)", "signs": "differ, but only by RPBE's"}, "rates": {"about": "By transition-state theory, at kT/h over the highest in free energy of the top and the two sides, with no tunnelling, diffusion or count of equivalent paths. Where two fragments meet, a constant is per site, and is to be multiplied by both coverages. The adsorbate's atoms vibrate harmonically on a rigid slab, with imaginary modes and those under 50 cm⁻¹ raised to that, which understates the entropy of what is loosely bound.", "°C": [200, 300, 400], "forward": {"rev-vdW-DF2_zero_point_change_to_the_top_eV": -0.02, "rev-vdW-DF2_prefactor_over_the_top_at_300_°C_per_s": "2.6e+12", "log10_rate_constant_per_s": {"rev-vdW-DF2": [9.0, 9.6, 10.1], "r²SCAN+rVV10": [9.0, 9.7, 10.2], "optB88-vdW": [8.0, 8.9, 9.5], "RPBE": [5.5, 6.8, 7.7], "range": [3.5, 2.9, 2.5], "range_without_RPBE": [1.0, 0.8, 0.7]}}, "backward": {"rev-vdW-DF2_zero_point_change_to_the_top_eV": 0.0, "rev-vdW-DF2_prefactor_over_the_top_at_300_°C_per_s": "8.0e+12", "log10_rate_constant_per_s": {"rev-vdW-DF2": [8.1, 9.0, 9.6], "r²SCAN+rVV10": [7.6, 8.6, 9.3], "optB88-vdW": [7.8, 8.8, 9.5], "RPBE": [6.8, 8.0, 8.8], "range": [1.3, 1.0, 0.8], "range_without_RPBE": [0.5, 0.4, 0.3]}}}, "in_rev-vdW-DF2": {"apart": {"SiF2CH3*": "Si to 1 Si", "SiFCH3*": "Si to 1 Mo and 1 Si", "F*": "F to 1 Si"}, "along_the_path": {"before": {"eV_against_the_top_on_the_structures_mesh": 0.0, "parting_Si5–F7_Å": 1.93, "bonded": "Si to 1 Mo and 1 Si; F to 1 Si"}, "top": {"eV_against_the_top_on_the_structures_mesh": 0.0, "parting_Si5–F7_Å": 1.93, "bonded": "Si to 1 Mo and 1 Si; F to 1 Si"}, "after": {"eV_against_the_top_on_the_structures_mesh": -0.47, "parting_Si5–F7_Å": 2.96, "bonded": "Si to 1 Mo and 1 Si; F to 1 Si"}}, "at_the_top": {"bonds_to_the_slab_Å": {"Si5–Mo(s)": [2.5], "Si5–Si(s)": [2.65], "F7–Si(s)": [1.81]}, "own_bonds_Å": {"C1–H2": 1.1, "C1–H3": 1.1, "C1–H4": 1.1, "C1–Si5": 1.86, "Si5–F6": 1.62, "Si5–F7": 1.93}, "bader_charge_e": -0.51, "bader_charges_e": {"C1": -0.74, "H2": 0.03, "H3": 0.04, "H4": 0.03, "Si5": 1.9, "F6": -0.86, "F7": -0.9}, "work_function_eV": {"clean": 4.58, "with_it": 4.52}, "d_band_centre_of_the_bonded_atoms_when_clean_eV": -0.28, "largest_move_of_a_slab_atom_Å": 0.29, "wavenumbers_cm-1": "47 91 108 163 174 182 197 230 266 336 449 697 749 766 818 1237 1393 1395 2933 3010 3021", "structure_Å": "C1 0.00 0.00 2.61; H2 -0.99 0.23 2.19; H3 -0.12 -0.48 3.59; H4 0.54 0.95 2.75; Si5 0.95 -1.11 1.46; F6 2.16 -1.70 2.37; F7 -0.16 -2.67 1.75; Mo(s) 1.16 -1.09 -1.03; Si(s) -0.23 -2.95 -0.04"}}, "notes": ["Another path has a saddle in rev-vdW-DF2, at +0.54 eV from this top."], "run_times": ["a search for a fragment's poses with the learned potential PET-MAD (91 atoms): 665 s on 16 vCPUs (AMD EPYC).", "a search for a step's saddles with the learned potential PET-MAD (91 atoms): 635 s on 16 vCPUs (AMD EPYC).", "rev-vdW-DF2 search for a saddle and its ends in our DFT code, with the learned potential PET-MAD choosing the steps (91 atoms): 1,713 s on 16 vCPUs (AMD EPYC).", "rev-vdW-DF2 relaxation of a slab in our DFT code (84 atoms): 23 s on 16 vCPUs (AMD EPYC).", "rev-vdW-DF2 single point on a slab in our DFT code, with a search for lower electronic states, 3 runs (84 to 91 atoms): 16 to 230 s each on 16 vCPUs (AMD EPYC).", "r²SCAN+rVV10 single point on a slab in our DFT code, with a search for lower electronic states, 2 runs (84 to 91 atoms): 92 to 157 s each on 16 vCPUs (AMD EPYC).", "optB88-vdW single point on a slab in our DFT code, with a search for lower electronic states, 2 runs (84 to 91 atoms): 29 to 51 s each on 16 vCPUs (AMD EPYC).", "RPBE single point on a slab in our DFT code, with a search for lower electronic states, 2 runs (84 to 91 atoms): 41 to 49 s each on 16 vCPUs (AMD EPYC).", "searches for saddles and their ends with a learned potential, and not DFT (91 atoms): 21 s on one shared H100.", "rev-vdW-DF2 force constants of an adsorbate by finite differences in our DFT code, 2 runs (91 atoms): 230 to 395 s each on 16 vCPUs (AMD EPYC)."]}